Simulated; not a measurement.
{"formula": "RbSn2(PO4)3", "space_group": "R-3", "property": "point defect", "of": {"defect": "interstitial Rb"}, "method": {"name": "HSE06 supercell at one k-point, with the atoms held where r²SCAN left them after a search in PBEsol, and corrected for its size", "program": "VASP 6.6.1, with our DFT code for the band gap and the permittivities, and pydefect 0.10.1 for the correction"}, "notes": ["Charges from +1 to −1 were calculated, in a supercell of 108 atoms whose images lie 9.4 Å apart. There, at one mean-value k-point, away from Γ, VASP relaxed eight defect structures with PBEsol, and then, with r²SCAN, the best at each charge that the defect held. A relaxation stops, often at its first step in the second functional, once it is predicted to gain under 4 meV more in the first or 8 meV in the second, and that gain is counted. One that runs out of steps may have up to 50 meV left. The size correction (after Kumagai and Oba) uses a static permittivity of 6.7.", "VASP then ran HSE06 on three of the defect's structures and on the perfect cell, with the atoms held. Those are the states that were stable in r²SCAN or might become so, and the hybrid hasn't tested any other charge. The valence-band top is the perfect cell's highest level, moved by r²SCAN's step from its k-point to the true top, and the gap of 5.7 eV is HSE06's by our DFT code. These values leave out spin–orbit coupling, which hardly changes the ground state's gap.", "Only its likeliest places were calculated, so a lower one may have been missed. Only the nearest neighbours are listed, so longer bonds may be left out.", "The remaining notes are on the crystal's structure and ground state.", "The gap in r²SCAN is typically 20 to 30% too narrow, by our tests."], "caution": "Some of these results are doubtful; see the notes after them.", "structure": {"cell": {"a": 8.332, "c": 24.115}, "sites": [["Rb", "3a", 0, 0, 0], ["Rb", "3b", 0, 0, 0.5], ["Sn", "6c", 0, 0, 0.1493], ["Sn", "6c", 0, 0, 0.3443], ["P", "18f", 0.0017, 0.2894, 0.2505], ["O", "18f", 0.0299, 0.8265, 0.0955], ["O", "18f", 0.0392, 0.2174, 0.1965], ["O", "18f", 0.0743, 0.8557, 0.3964], ["O", "18f", 0.0896, 0.8593, 0.7042]], "relaxed_in": "r²SCAN", "starting_structure": "a measured one from the Crystallography Open Database"}, "values": {"host_band_gap_eV": 5.7, "stable_charges": null, "transition_levels": null}, "ground_state": {"method": "r²SCAN", "program": "our DFT code", "energy_above_hull_meV_per_atom": 0, "magnetic_order": "none"}, "notes_on_the_results": {"notes": ["The study in r²SCAN has these doubts. At a charge of 0 the electron is loosely trapped. In our tests such ones came out up to 1.1 eV deeper than in HSE06, so that charge's energy and levels aren't settled. A charge more negative than 0 would be unusual for this defect, and isn't counted. Whether a charge more negative than 0 is stable isn't known, since that turns on an energy that this method can't give. The hybrid ran only on its structures, so a level beside a charge of −1 isn't settled here either.", "As the Fermi level rises through the gap, the defect's charge seems to go from +1 to −1. (+1/−1) isn't settled, and came out 4.67 eV above the valence-band top and 1.03 eV below the conduction-band bottom. It takes more than one electron at once (negative U), and there the charge 0 lies 0.23 eV higher.", "Counting from the valence-band top, the study from r²SCAN's energies, in the same gap, has (+1/0) at 4.14 eV; (0/−1) unsettled at 5.26 eV. That study's energy at a charge of 0 isn't plain r²SCAN's, whose self-interaction tends to spread a carrier. The trapped electron's energy is taken from its orbital, as calculated in the same structure without that carrier. Not all of that study's levels are settled.", "At a charge of +1, it has 7 O at 2.51 to 3.03 Å and 1 P at 3.01 Å, and one Rb atom has moved 0.8 Å away from it. At a charge of −1, it has 9 O at 2.61 to 3.01 Å, 1 P at 3.03 Å and 1 Sn at 3.14 Å, and 5 O atoms have moved 0.7 to 1.0 Å off their sites.", "With self-interaction taken out, the study in r²SCAN traps an electron 1.56 eV from the conduction-band bottom, at a charge of 0. Methods can differ by half an eV or more on such a carrier, even on one structure.", "At a charge of −1 the defect has more electrons than its kind usually holds. The extra electrons may be trapped on the host's atoms beside it, and no run shows whether they would be lower if trapped far away.", "HSE06 often makes so wide a gap too narrow, by a few tenths of an eV or, in the widest, by over 2 eV, so levels may lie further from one edge or both than is given, and one just inside the true gap may be missed."], "on_the_method": {"known_error": "This sort of defect wasn't checked systematically, but donors' levels deeper than 0.1 eV were 0.3 eV from measured ones on average, and anion vacancies' 0.5 eV."}}, "run_times": {"this_property": ["Our DFT code, r²SCAN single point (36 atoms, 25 k-points): 11 s on 4 vCPUs (AMD EPYC).", "Our DFT code, HSE06 single point (36 atoms, 16 k-points): 59 s on 16 vCPUs (AMD EPYC).", "Our DFT code, r²SCAN single point with band energies (36 atoms, 50 k-points, bands at 4 k-points): 9 s on 16 vCPUs (AMD EPYC).", "Our DFT code, r²SCAN DFPT Γ-point phonons, permittivity and Born charges with their ground state (36 atoms, 25 k-points, further k-points of its own for the field's response): 83 s on 16 vCPUs (AMD EPYC).", "pydefect, finite-size charge corrections, 18 runs: 2 to 5 s each on 4 vCPUs, summing to 59 s.", "Its runs, timed or not, include those on the perfect crystal, and the semilocal search for the defect's structures."]}}